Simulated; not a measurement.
{"formula": "MgMnSi4O10", "space_group": "P4/ncc", "property": "band gap", "method": {"name": "HSE06, without phonons or spin–orbit coupling", "program": "dft"}, "notes": ["Excitations within a partly filled d shell can absorb light far below this gap.", "The remaining notes are on the crystal's structure and ground state.", "r²SCAN+U can choose the wrong magnetic order, or give one to a crystal that really has none."], "caution": "The crystal's structure or ground state is in some doubt; see the notes after the results.", "values": {"band_gap_eV": 4.41, "gap_type": "direct", "valence_top_at": "Γ", "conduction_bottom_at": "Γ", "least_direct_gap_eV": 4.41, "sizes_of_the_largest_moments_within_atomic_spheres_μB": {"Mn": 4.22}}, "structure": {"origin_choice": 2, "cell": {"a": 7.298, "c": 14.723}, "sites": [["Mg", "4b", 0.75, 0.25, 0], ["Mn", "4c", 0.25, 0.25, 0.0575], ["Si", "16g", 0.0117, 0.5935, 0.1446], ["O", "8f", 0.5618, 0.4382, 0.25], ["O", "16g", 0.0051, 0.1879, 0.8749], ["O", "16g", 0.0249, 0.6642, 0.4254]], "relaxed_in": "r²SCAN+U (U = 1.7 eV on Mn)", "starting_structure": "a calculated one from the Materials Project"}, "ground_state": {"method": "r²SCAN+U", "program": "dft", "energy_above_hull_meV_per_atom": 70, "band_gap_eV": 3.33, "magnetic_order": "antiferromagnetic", "kind_of_order_is_decided_in_this_method": false}, "notes_on_the_results": {"notes": ["The remaining notes are on the crystal's structure and ground state.", "The magnetic order is undecided, since the lowest states are too close to rank with confidence.", "The gap depends on the order: in r²SCAN+U and on the same k-points, another state, with a net moment of 2.5 μB per formula unit, has a gap that is 0.07 eV narrower."], "on_the_method": {"known_error": "We have no test on such salts of divalent manganese, and in our tests on ten ionic halides without moments, to which it gave 4 to 6 eV, HSE06 was 1.1 to 2.6 eV narrower than the measured band gap."}}, "run_times": {"this_property": ["HSE06 single point with band energies (64 atoms, 8 k-points, bands at 3 k-points, spin-polarised): 1.9 min on 32 vCPUs (Intel Xeon)."]}}